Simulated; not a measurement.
{"title": "On bare NiO(100), one Ni atom takes 2 Cl and then 2 CO", "sort": "ligand addition", "process": "A model of a step in thermal atomic layer etching. Materials and reagents are varied systematically, so this pair needn't be a known or workable etch.", "surface": "bare NiO(100). The reacting atom is one of the top Ni atoms, chosen for its low coordination. It starts with 5 O as neighbours.", "notation": "Each energy is that of its equation's right side less the left, so it's negative where energy is released. What isn't in square brackets is a gas.", "series": [{"series": "On oxides, a metal atom takes 2 Cl and then 2 CO", "what_changes": "the surface", "here": "bare NiO(100)"}, {"series": "On the (100) face of a rock-salt oxide, a metal atom takes 2 Cl and then 2 CO", "what_changes": "the compound", "here": "NiO"}, {"series": "On bare NiO(100), one Ni atom takes 2 Cl and then 2 of a neutral base", "what_changes": "the ligand", "here": "CO"}, {"series": "On bare NiO(100), one Ni atom takes 2 Cl and then one CO after another", "what_changes": "their number", "here": 2}], "method": {"slab": "The slab was cut from the crystal, at r²SCAN+rVV10's lattice, as a stoichiometric and nonpolar one whose ending the learned potential PET-MAD chose. Both its sides were relaxed in r²SCAN+rVV10 before its lowest atoms were held. Its ions start in high spin, in an antiferromagnetic order. The searches for lower electronic states keep that order, and no Hubbard U is used. For this record DFT relaxed all but the 64 held atoms of the slab's 160 (Ni₈₀O₈₀), in a periodic cell of 11.75 by 12.08 Å at 76° (1.38 nm²) that is 27.5 Å high.", "dft": "Plane-wave PAW DFT in our DFT code, with a cutoff of 570 eV (around which the plane waves fade out), the Γ point alone, Gaussian smearing of 0.02 eV and a dipole correction. Each gas is one molecule in a box, at the same cutoff. Structures were converged on r²SCAN+rVV10's own forces, to 0.03 eV/Å unless a doubt says otherwise, by our optimiser, in which a learned potential only chooses the next point. Each energy is then a single point with a search for lower electronic states, magnetic ones included. The values in HSE06-D3(BJ), rev-vdW-DF2, RPBE and ωB97M-V are such single points on r²SCAN+rVV10's structures, and not those methods' own minima or saddles. RPBE has no dispersion term, so can put a state that dispersion binds, as it does a large adsorbed molecule, far too high.", "search": "Each changed surface was searched with the potential PET-MAD-S 1.6, learned from r²SCAN without spin, with D3(BJ) added, in 480 to 960 relaxations from random starts, short hot dynamics, ligands placed anew, hops of anions and hops of protons. That potential was shown Mg in place of Ni, and Zn for the reacting atom, and in a second search Ni itself there, for low spin. The lowest forms were then annealed and ranked again by a second learned potential, for further starts. Only forms in which every ligand is whole and bonded to the reacting atom, and no other metal atom has moved by over 1.6 Å, were counted. Those counts include a deeper search, from new starts and with more moves of anions, for the surface with 2 Cl and 1 CO on its Ni atom and 2 H on its O atoms, the surface with 2 Cl and 2 CO on its Ni atom and 2 H on its O atoms and the surface without its Ni atom and with 2 H in its place. Some of its starts had the Cl and OH where other ligands' searches had put them. The vacancy was also searched without the limit on moves, which gained 0.1 eV at most. Molecules' shapes and spins were searched with the learned potential OrbMol-v2. DFT relaxed the lowest one or few of each, and its own lowest is given. A lower form may exist.", "crystal": "The bulk crystal is NiO in the space group Fm-3m, relaxed in r²SCAN+rVV10, with a 8×8×8 mesh of k-points. It starts as an antiferromagnet, and its largest moment in μB ends at 1.7 in HSE06-D3(BJ), 1.4 in RPBE, 1.3 in rev-vdW-DF2, 1.6 in r²SCAN+rVV10 and 1.7 in ωB97M-V."}, "known_errors": ["This sort of step hasn't been checked against measurements on surfaces.", "A search with twice the effort and another seed led DFT to a form of one of the changed surfaces over 0.1 eV lower in 11 of 46 repeated cases (by up to 1.33 eV). Those repeats were made without any deeper search. On halides, slabs with 1.5 to 2.1 times the atoms changed 12 cases' energies by 0.076 eV on average (2.1% of their mean size), and by at most 0.22. VASP, on the same structures and where it found the same total moments, changed 26 cases' energies by 0.035 eV on average (1.3% of their mean size), and by at most 0.18. A finer k-mesh changed 24 cases' energies by 0.007 eV on average (0.2% of their mean size), and by at most 0.08.", "With two or more ligands on the atom, one search alone can miss a far lower form. ", "Molecules and crystals passed our check of the changes between like cases, against measured or tabulated enthalpies, which include the vibrations that these energies lack. r²SCAN+rVV10's mean errors, with their shares of the enthalpies' mean size, were 0.17 eV (5%) for 19 sublimations of halides, 0.10 eV (9%) for 13 gaseous dimers and adducts, 0.31 eV (33%) for 9 gas reactions that each exchange two to four F for Cl (half of it from InF₃ alone) and 0.33 eV (35%) for 4 reactions that form gaseous acetylacetonates. In the first two groups its values mostly lie above the enthalpies. On r²SCAN+rVV10's structures the four shares were 4, 8, 50 and 52% in HSE06-D3(BJ); 11, 10, 39 and 46% in rev-vdW-DF2; 43, 42, 41 and 53% in RPBE; 4, 5, 35 and 24% in ωB97M-V.", "Energies are electronic ones, extrapolated to no smearing, with no zero-point, thermal or entropy terms and no spin–orbit coupling. They hold for this slab and coverage, and the slab's size wasn't varied for this case.", "These are differences between minima. No barrier was calculated, nor any decomposition of the ligands, and each gas is the one written molecule, though some would condense or form larger ones."], "doubts": ["Some of these results are doubtful; see the notes after them."], "values": [{"quantity": "energy to take up the last ligand", "definition": "[the surface with 2 Cl and 1 CO on its Ni atom and 2 H on its O atoms] + CO → [the surface with 2 Cl and 2 CO on its Ni atom and 2 H on its O atoms]", "eV": {"r²SCAN+rVV10": -0.56, "HSE06-D3(BJ)": 0.05, "rev-vdW-DF2": -1.05, "RPBE": -0.67}, "agreement": "The 3 methods with dispersion disagree on the sign, and span 1.10 eV, or 196% of r²SCAN+rVV10's value. RPBE, without dispersion, has the same sign as r²SCAN+rVV10."}, {"quantity": "energy for the atom to leave with its ligands", "definition": "[the surface with 2 Cl and 2 CO on its Ni atom and 2 H on its O atoms] → [the surface without its Ni atom and with 2 H in its place] + NiCl₂(CO)₂", "eV": {"r²SCAN+rVV10": 2.55, "HSE06-D3(BJ)": 1.57, "rev-vdW-DF2": 2.71, "RPBE": 1.15}, "agreement": "The 3 methods with dispersion agree on the sign, and span 1.14 eV, or 45% of r²SCAN+rVV10's value. RPBE, without dispersion, has the same sign as r²SCAN+rVV10."}, {"quantity": "energy of the whole removal from this site", "definition": "[the starting surface] + 2 HCl + 2 CO → [the surface without its Ni atom and with 2 H in its place] + NiCl₂(CO)₂", "eV": {"r²SCAN+rVV10": -1.35, "HSE06-D3(BJ)": -0.72, "rev-vdW-DF2": -2.12, "RPBE": -1.74, "ωB97M-V": -0.27}, "agreement": "The 4 methods with dispersion agree on the sign, and span 1.85 eV, or 137% of r²SCAN+rVV10's value. RPBE, without dispersion, has the same sign as r²SCAN+rVV10."}, {"quantity": "energy of the whole removal from the bulk crystal", "definition": "[one Ni atom's share of the bulk crystal] + 2 HCl + 2 CO → NiCl₂(CO)₂ + H₂O", "eV": {"r²SCAN+rVV10": -0.93, "HSE06-D3(BJ)": -0.51, "rev-vdW-DF2": -1.79, "RPBE": -2.04, "ωB97M-V": -0.02}, "agreement": "The 4 methods with dispersion agree on the sign, and span 1.77 eV, or 190% of r²SCAN+rVV10's value. RPBE, without dispersion, has the same sign as r²SCAN+rVV10."}], "notes": ["In the search for the surface with 2 Cl and 1 CO on its Ni atom and 2 H on its O atoms, the learned potential met a form 0.36 eV below its own lowest, in which a ligand broke up or bonded to another atom than a metal's, and which DFT didn't calculate. That form was passed over, so the state may be metastable.", "With 2 Cl and 1 CO, the Ni atom has moved 3.2 Å from its site, and is already partly removed.", "In the search for the surface with 2 Cl and 2 CO on its Ni atom and 2 H on its O atoms, the learned potential met a form 0.80 eV below its own lowest, in which a ligand broke up or bonded to another atom than a metal's, and which DFT didn't calculate. That form was passed over, so the state may be metastable.", "For the surface with 2 Cl and 2 CO on its Ni atom and 2 H on its O atoms, a form whose total moment is 2 μB larger lies only 0.05 eV higher in r²SCAN+rVV10. The other methods didn't calculate it.", "With 2 Cl and 2 CO, the Ni atom has moved 3.5 Å from its site, and is already partly removed.", "HSE06-D3(BJ)'s values are less sure, since the program warned of the starting surface, the surface with 2 Cl and 1 CO on its Ni atom and 2 H on its O atoms, the surface with 2 Cl and 2 CO on its Ni atom and 2 H on its O atoms and the surface without its Ni atom and with 2 H in its place (dispersion reference change).", "D3's coefficients for Ni switch near these structures, by a step of about 0.07 eV for each such atom, so HSE06-D3(BJ)'s values, and any that build on them, are less sure."], "states": {"about": "All of these are r²SCAN+rVV10's, unless a key names another method. An atom's number is its place in the cell, and a bonded neighbour is any atom within about 1.3 times the sum of the covalent radii. Atoms' moments are Hirshfeld's. A slab's gap and edges are those of the whole thin slab at its k-points, surface states and underside included, so they aren't the material's own. Where a molecule has no bound empty level, its LUMO is a state of its box. The dipole is the whole cell's, and is positive where its positive end is on top. Numbers differ from state to state. Positions are those of the reacting atom, its ligands and their bonded neighbours, or of the atoms around a vacancy, with the vacuum along +z.", "each": [{"state": "the starting surface", "formula": "Ni₈₀O₈₀", "bonded_neighbours_Å": {"Ni76": "O123 2.05, O131 2.07, O142 2.07, O139 2.08, O138 2.08"}, "bonds_that_tie_it_to_the_surface_Å": {"Ni76": [2.05, 2.07, 2.07, 2.08, 2.08]}, "bader_charges_e": {"Ni76": 1.24}, "moments_muB": {"cell": 0.0, "Ni76": -1.6, "sizes on the other Ni": "1.55 to 1.60"}, "gap_eV": {"r²SCAN+rVV10": 1.92, "HSE06-D3(BJ)": 3.71}, "band_edges_from_the_vacuum_eV": {"r²SCAN+rVV10": {"highest_filled": -4.81, "lowest_empty": -2.89}, "HSE06-D3(BJ)": {"highest_filled": -5.58, "lowest_empty": -1.87}}, "dipole_e_Å": 0.0, "positions_Å": "Ni76 4.41 7.27 14.25; O123 4.41 7.30 12.20; O131 2.94 5.81 14.26; O138 2.94 8.74 14.26; O139 5.88 8.74 14.26; O142 5.88 5.81 14.26"}, {"state": "the surface with 2 Cl and 1 CO on its Ni atom and 2 H on its O atoms", "formula": "Ni₈₀CH₂O₈₁Cl₂", "other_starts_relaxed_by_dft_lie_higher_by_eV": [0.1, 0.1, 0.27, 0.3, 0.35, 0.36, 0.46], "bonded_neighbours_Å": {"Ni76": "C164 1.91, O131 1.95, Cl166 2.19, Cl163 2.20", "H161": "O142 0.97", "H162": "O138 0.97"}, "bonds_that_tie_it_to_the_surface_Å": {"Ni76": [1.95]}, "ligands'_bonds_to_metal_atoms_Å": ["Cl: Cl163–Ni66 2.42, Cl163–Ni76 2.20", "CO: C164–Ni53 1.93, C164–Ni76 1.91", "Cl: Cl166–Ni54 2.40, Cl166–Ni76 2.19"], "rise_from_its_starting_place_Å": 2.02, "bader_charges_e": {"Ni76": 0.99, "Cl163": -0.6, "C164": 0.96, "Cl166": -0.59, "sum over the ligands": -1.36}, "moments_muB": {"cell": 0.0, "Ni76": -1.26, "sizes on the other Ni": "1.18 to 1.62"}, "gap_eV": {"r²SCAN+rVV10": 0.42, "HSE06-D3(BJ)": 1.7}, "dipole_e_Å": -0.36}, {"state": "the surface with 2 Cl and 2 CO on its Ni atom and 2 H on its O atoms", "formula": "Ni₈₀C₂H₂O₈₂Cl₂", "other_starts_relaxed_by_dft_lie_higher_by_eV": [0.05, 0.15, 0.27, 0.63, 0.64, 0.66], "bonded_neighbours_Å": {"Ni76": "C165 1.80, C167 1.87, O131 2.13, Cl164 2.38, Cl161 2.38", "H162": "O142 0.97", "H163": "O138 0.97"}, "bonds_that_tie_it_to_the_surface_Å": {"Ni76": [2.13]}, "ligands'_bonds_to_metal_atoms_Å": ["Cl: Cl161–Ni54 2.31, Cl161–Ni76 2.38", "Cl: Cl164–Ni66 2.31, Cl164–Ni76 2.38", "CO: C165–Ni76 1.80", "CO: C167–Ni53 2.00, C167–Ni76 1.87"], "rise_from_its_starting_place_Å": 2.26, "bader_charges_e": {"Ni76": 0.86, "Cl161": -0.63, "Cl164": -0.62, "C165": 1.11, "C167": 0.9, "sum over the ligands": -1.58}, "moments_muB": {"cell": 0.0, "Ni76": -0.63, "sizes on the other Ni": "0.93 to 1.62"}, "gap_eV": {"r²SCAN+rVV10": 0.36, "HSE06-D3(BJ)": 1.56}, "band_edges_from_the_vacuum_eV": {"r²SCAN+rVV10": {"highest_filled": -5.32, "lowest_empty": -4.97}, "HSE06-D3(BJ)": {"highest_filled": -6.12, "lowest_empty": -4.57}}, "dipole_e_Å": -0.57, "positions_Å": "Ni53 1.39 4.28 14.40; Ni54 4.35 4.24 14.34; Ni66 1.37 7.22 14.34; Ni76 2.49 5.36 16.51; O131 2.80 5.67 14.43; O138 2.98 8.95 14.31; O142 6.08 5.85 14.31; Cl161 4.68 4.43 16.62; H162 5.48 6.07 15.04; H163 3.18 8.35 15.04; Cl164 1.57 7.55 16.62; C165 2.50 5.36 18.31; O166 2.55 5.40 19.45; C167 1.15 4.06 16.37; O168 0.48 3.41 17.06"}, {"state": "CO", "formula": "CO", "bader_charges_e": {"C1": 1.21}}, {"state": "the surface without its Ni atom and with 2 H in its place", "formula": "Ni₇₉H₂O₈₀", "other_starts_relaxed_by_dft_lie_higher_by_eV": [0.19], "bonded_neighbours_Å": {"H160": "O138 0.97", "H161": "O130 0.97", "O130": "H161 0.97, Ni52 2.09, Ni53 2.14, Ni66 2.16, Ni54 2.16", "O138": "H160 0.97, Ni73 2.09, Ni72 2.13, Ni71 2.15, Ni77 2.18", "O122": "Ni45 1.98, Ni52 2.02, Ni73 2.02, Ni70 2.05, Ni76 2.05", "O141": "Ni59 1.97, Ni77 2.04, Ni70 2.04, Ni54 2.04", "O137": "Ni78 1.96, Ni71 2.04, Ni76 2.04, Ni66 2.04"}, "moments_muB": {"cell": 2.0, "sizes on the other Ni": "1.54 to 1.61"}, "gap_eV": {"r²SCAN+rVV10": 1.74, "HSE06-D3(BJ)": 3.6}, "dipole_e_Å": 0.1, "positions_Å": "O122 4.41 7.29 12.10; O130 2.94 5.82 14.30; O137 2.82 8.86 14.29; O138 5.87 8.75 14.29; O141 5.99 5.70 14.28; H160 5.27 8.11 14.70; H161 3.56 6.43 14.72"}, {"state": "NiCl₂(CO)₂", "formula": "NiC₂O₂Cl₂", "other_starts_relaxed_by_dft_lie_higher_by_eV": [0.36], "bonded_neighbours_Å": {"Ni1": "C4 1.79, C6 1.79, Cl3 2.14, Cl2 2.14"}, "bader_charges_e": {"Ni1": 0.85, "Cl2": -0.47, "Cl3": -0.47, "C4": 1.17, "C6": 1.17}, "homo_lumo_gap_eV": {"r²SCAN+rVV10": 2.29, "HSE06-D3(BJ)": 4.23}, "positions_Å": "Ni1 7.99 8.50 9.00; Cl2 8.21 10.52 8.33; Cl3 7.78 6.49 9.67; C4 7.63 9.09 10.65; O5 7.40 9.46 11.69; C6 8.36 7.91 7.35; O7 8.58 7.54 6.31"}, {"state": "HCl", "formula": "HCl", "bonded_neighbours_Å": {"H1": "Cl2 1.28"}, "bader_charges_e": {"H1": 0.29, "Cl2": -0.29}}, {"state": "H₂O", "formula": "H₂O", "bonded_neighbours_Å": {"H1": "O2 0.96"}, "bader_charges_e": {"H1": 0.57, "O2": -1.14}}]}, "notes_on_the_results": {"doubts": ["In the surface with 2 Cl and 2 CO on its Ni atom and 2 H on its O atoms, the moment of Ni72 (now 0.9 μB) has changed size, so electrons have moved or paired, which the equation doesn't show."]}, "run_times": ["r²SCAN+rVV10 relaxation in our DFT code, with the learned potential PET-MAD choosing the steps, 20 runs (160 to 168 atoms): 328 to 2,606 s each on 16 vCPUs (AMD EPYC, Intel Xeon).", "r²SCAN+rVV10 single point in our DFT code, with a search for lower electronic states, 20 runs (160 to 168 atoms): 174 to 635 s each on 16 vCPUs (AMD EPYC, AMD EPYC 9755, Intel Xeon, Intel Xeon 6975P-C).", "search for low forms with the learned potential PET-MAD and D3(BJ), 28 runs (161 to 188 atoms): 1,103 to 4,625 s each on 16 vCPUs (AMD EPYC, Intel Xeon).", "search for low forms with the learned potential PET-MAD and D3(BJ) (160 atoms): 2,071 s on 32 vCPUs (AMD EPYC).", "rev-vdW-DF2 single point in our DFT code, with a search for lower electronic states, 5 runs (160 to 168 atoms): 80 to 224 s each on 16 vCPUs (AMD EPYC, Intel Xeon).", "RPBE single point in our DFT code, with a search for lower electronic states, 5 runs (160 to 168 atoms): 66 to 195 s each on 16 vCPUs (AMD EPYC, AMD EPYC 9755).", "HSE06-D3(BJ) single point in our DFT code, with a search for lower electronic states, 2 runs (160 to 161 atoms): 31 to 34 s each on one H200.", "ωB97M-V single point in our DFT code, with a search for lower electronic states, 2 runs (160 to 161 atoms): 80 to 82 s each on one H200.", "anneals by molecular dynamics, and relaxations with a learned potential, and not DFT, 4 runs (161 to 168 atoms): 121 to 141 s each on one shared H100.", "HSE06-D3(BJ) single point in our DFT code, with a search for lower electronic states, 3 runs (161 to 168 atoms): 36 to 45 s each on one H100.", "search for a molecule's low forms with the learned potential OrbMol-v2, 4 runs (2 to 7 atoms): 7 to 62 s each on 8 vCPUs (AMD EPYC).", "r²SCAN+rVV10 relaxation of a molecule in our DFT code, with the learned potential OrbMol-v2 choosing the steps, 5 runs (2 to 7 atoms): 11 to 130 s each on 16 vCPUs (AMD EPYC).", "r²SCAN+rVV10 single point of a molecule in our DFT code, with a search for lower electronic states, 4 runs (2 to 7 atoms): 32 to 80 s each on 8 vCPUs (AMD EPYC).", "rev-vdW-DF2 single point of a molecule in our DFT code, with a search for lower electronic states, 4 runs (2 to 7 atoms): 18 to 32 s each on 8 vCPUs (AMD EPYC).", "RPBE single point of a molecule in our DFT code, with a search for lower electronic states, 4 runs (2 to 7 atoms): 9 to 16 s each on 8 vCPUs (AMD EPYC).", "HSE06-D3(BJ) single point of a molecule in our DFT code, with a search for lower electronic states, 3 runs (2 to 3 atoms): 17 to 20 s each on 8 vCPUs (AMD EPYC).", "ωB97M-V single point of a molecule in our DFT code, with a search for lower electronic states, 3 runs (2 to 3 atoms): 60 to 92 s each on 8 vCPUs (AMD EPYC).", "r²SCAN+rVV10 single point of a molecule in our DFT code, with a search for lower electronic states (7 atoms): 67 s on 16 vCPUs (AMD EPYC).", "HSE06-D3(BJ) single point of a molecule in our DFT code, with a search for lower electronic states (7 atoms): 14 s on one H200.", "ωB97M-V single point of a molecule in our DFT code, with a search for lower electronic states (7 atoms): 18 s on one H200.", "ωB97M-V single point in our DFT code, with a search for lower electronic states (161 atoms): 92 s on one H100.", "r²SCAN+rVV10 single point of the bulk crystal in our DFT code, with a search for lower electronic states (4 atoms): 8 s on 16 vCPUs (AMD EPYC).", "rev-vdW-DF2 single point of the bulk crystal in our DFT code, with a search for lower electronic states (4 atoms): 5 s on 16 vCPUs (AMD EPYC).", "RPBE single point of the bulk crystal in our DFT code, with a search for lower electronic states (4 atoms): 6 s on 16 vCPUs (AMD EPYC).", "HSE06-D3(BJ) single point of the bulk crystal in our DFT code, with a search for lower electronic states (4 atoms): 15 s on one H100.", "ωB97M-V single point of the bulk crystal in our DFT code, with a search for lower electronic states (4 atoms): 19 s on one H100."]}